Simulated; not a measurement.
{"formula": "NaPrFeH6", "space_group": "P3m1", "property": "effective masses", "method": {"name": "r²SCAN without spin–orbit coupling or phonons, as the bare bands' conductivity masses, averaged over each edge's carriers at 300 K", "program": "Our DFT code and BoltzTraP2 26.3.1"}, "notes": ["A carrier's mass is the harmonic mean over directions.", "The distance to the next band is the least at one k-point, among the states within 0.1 eV of the edge.", "Real 4f levels, which are left out, can lie within the gap, and then take the place of a band edge.", "Values are capped at 50 mₑ. A heavier mass is only rough, and the interpolation's noise can make it far too light.", "The remaining notes are on the crystal's structure and ground state.", "Pr is calculated as trivalent, with its 4f electrons held in the core, so their moment and levels are left out. Its PAW file is pslibrary's, regenerated with an added f projector that was set by agreement with VASP.", "The gap in r²SCAN is typically 20 to 30% too narrow, by our tests.", "r²SCAN puts the magnetic metals Cr, Fe and Co too low in energy beside many of their compounds, so this crystal's energy above the hull may be too high."], "caution": "Some of these results are doubtful; see the notes after them.", "values": {"electron_mass_mₑ": 1.0, "electron_masses_by_direction_mₑ": {"in the ab plane": 0.89, "along c": 1.5}, "electron_density_of_states_mass_mₑ": 1.6, "effective_density_of_conduction_states_at_300_K_per_cm3": 5.1e+19, "conduction_bottom_at": "H", "distance_to_the_next_conduction_band_eV": 1.22, "hole_mass_mₑ": 9.2, "hole_masses_by_direction_mₑ": {"in the ab plane": "over 50", "along c": 3.3}, "hole_density_of_states_mass_mₑ": 23, "effective_density_of_valence_states_at_300_K_per_cm3": 2.7e+21, "valence_top_at": "H", "distance_to_the_next_valence_band_eV": 0.37}, "structure": {"cell": {"a": 4.793, "c": 4.23}, "sites": [["Na", "1a", 0, 0, 0], ["Pr", "1b", "1/3", "2/3", 0.498], ["Fe", "1c", "2/3", "1/3", 0.7734], ["H", "3d", 0.5042, 0.4958, 0.9898], ["H", "3d", 0.8228, 0.1772, 0.5549]], "relaxed_in": "r²SCAN", "starting_structure": "a calculated one from the Alexandria database"}, "ground_state": {"method": "r²SCAN", "program": "our DFT code", "energy_above_hull_meV_per_atom": 5, "magnetic_order_without_4f_moments": "none"}, "notes_on_the_results": {"notes": ["Holes, whose edge lies at H: 87 mₑ in the ab plane and 3.28 along c, with a harmonic mean of 9.15. Their density-of-states mass, with all bands and valleys, is 22.8 mₑ. At the edge's own wavevector, the next band lies 0.50 eV lower. Among the states within 0.1 eV of the edge, that vertical distance falls to about 0.37 eV.", "The gap of these bands, 1.21 eV, is well under HSE06's, 2.97, but HSE06 can overstate the gaps of such compounds, so either may be the nearer."], "on_the_method": {"known_error": "We have no test on bands as narrow as its holes', whose masses depend strongly on the functional, and whose real carriers often hop as small polarons."}}, "run_times": {"this_property": ["Our DFT code, r²SCAN single point with band energies, 3 runs (9 atoms, 150 k-points): from 5 s (bands at 88 k-points) to 9 s (bands at 274 k-points) on 4 vCPUs (AMD EPYC), summing to 19 s.", "Our DFT code, r²SCAN single point with band energies, 2 runs (9 atoms, 150 k-points, bands at 320 k-points): 5 to 6 s each on 16 vCPUs (Intel Xeon).", "BoltzTraP2, band interpolation and Boltzmann transport (9 atoms, 3 bands, 393 irreducible k-points): 8 s on 4 vCPUs (AMD EPYC).", "Together these used 4.7 vCPU-minutes."]}}